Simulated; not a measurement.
{"formula": "CrHfF6", "space_group": "I4/mmm", "property": "relaxed structure and formation energy", "method": {"name": "r²SCAN+U (U = 1 eV on Cr)", "program": "dft", "known_error": "On oxides and halides with a U in our tests, it missed measured formation enthalpies by 0.03 eV per atom and volumes by 1% on average. Its competing phases and elements may have used any of our builds. Put on one zero, their energies agreed within 0.13 meV per atom in nine of ten, but about one magnetic run in fifty ended in another state."}, "notes": ["A learned potential took the relaxation's first steps, and DFT finished it. No distortion of lower symmetry was looked for, except any that an order of spins or orbitals brings, so the crystal may be unstable against one.", "The values with spin–orbit coupling rest on a further run, with no atom moved and the spins started along c. All the others leave it out.", "The hull is built from a list of measured and predicted phases of these elements, in the same method. Most of those were relaxed by a learned potential and then loosely by DFT, which in a few left the potential's cell as it was.", "The energies of the metals with a U, and of O₂, F₂ and Cl₂, each have a shift that is fitted to measured formation enthalpies.", "In our tests on fluorides of Cr and Co, the method favoured the metal's higher valence by about 0.2 eV per metal atom, which bears on the energy above the hull.", "A label such as F1 counts that element's sites, in the structure's order.", "The formation energy is relative to Cr's fitted energy, hcp Hf and F₂'s fitted energy.", "Its gap is called direct or indirect in the zone of the magnetic cell, which is twice as large as the crystal's primitive cell and folds its bands.", "In our tests on five chlorides and bromides, the gap in r²SCAN with a U was up to 1.5 eV too narrow. We have tested no fluoride, whose gap may be several eV too narrow.", "r²SCAN+U can choose the wrong magnetic order, or give one to a crystal that really has none.", "With a U, an order of the d orbitals can distort a crystal far more than it really does."], "caution": "Some of these results are doubtful; see the notes after them.", "values": {"formation_energy_eV_per_atom": -3.539, "energy_above_hull_meV_per_atom": 34, "band_gap_eV": 1.79, "gap_is_direct": false, "least_direct_gap_eV": 1.87, "density_g_per_cm3": 4.14, "volume_Å3_per_atom": 17.29, "magnetic_order": "antiferromagnetic", "kind_of_order_is_decided_in_this_method": true, "net_moment_μB_per_formula_unit": 0.0, "formation_energy_with_spin_orbit_eV_per_atom": -3.536, "band_gap_with_spin_orbit_eV": 1.79, "dimensions_of_bonding": 3, "is_polar": false, "nearest_neighbours_Å": {"Hf–F": 1.98, "Cr–F": 2.01}, "neighbours": {"Cr": "6 F (4 at 2.01 and 2 at 2.31 Å) [CrF₆ octahedron, uneven bonds]", "Hf": "6 F (2 at 1.98 and 4 at 2.01 Å) [HfF₆ octahedron]", "F1": "1 Hf at 1.98 Å and 1 Cr at 2.31 Å (Hf–F–Cr 180°)", "F2": "1 Cr at 2.01 Å and 1 Hf at 2.01 Å (Cr–F–Hf 180°)"}, "lowest_mixture_of_other_formulas": [{"formula": "HfF4", "space_group": "P4_2/m", "share_of_atoms": 0.625, "formation_energy_eV_per_atom": -4.093, "structure_is_by_analogy": true}, {"formula": "CrF3", "space_group": "R-3c", "share_of_atoms": 0.333, "formation_energy_eV_per_atom": -3.044, "structure_is_from": "the Materials Project"}, {"formula": "Cr", "share_of_atoms": 0.042}], "energy_above_that_mixture_meV_per_atom": 34}, "structure": {"cell": {"a": 5.682, "c": 8.569}, "sites": [["Cr", "2a", 0, 0, 0], ["Hf", "2b", 0, 0, 0.5], ["F", "4e", 0, 0, 0.2693], ["F", "8h", 0.2495, 0.2495, 0]], "relaxed_in": "r²SCAN+U (U = 1 eV on Cr)", "before_relaxation": {"source": "a guess, made by putting other elements into another crystal's structure, and relaxing or resizing it with learned potentials", "space_group": "Fm-3m", "cell": {"a": 8.127}, "sites": [["Cr", "4a", 0, 0, 0], ["Hf", "4b", 0.5, 0.5, 0.5], ["F", "24e", 0.2553, 0, 0]]}}, "notes_on_the_results": {"notes": ["The lowest orders that were compared lie within 1 meV per magnetic atom of each other, so in this method the crystal would order only below about 10 K, if at all, unless other pairs of spins couple more strongly.", "The crystal's relaxation began in space group Fm-3m with 8 atoms in the primitive cell, and didn't keep that symmetry.", "Through its 6 F, Cr shares corners with 6 Hf. Through its 6 F, Hf shares corners with 6 Cr.", "The HfF₄ in the mixture lies 6 meV per atom below a measured form, which is in space group C2/c (COD 1539700).", "No other structure of this formula was found to lie lower.", "The relaxed crystal is itself among the listed phases, one built by analogy with a form of CrZrF₆.", "The lowest calculated mixture of competing phases rests on the fitted energy of Cr, with which that metal's compounds are usually off by 0.1 eV for each of its atoms, and seldom by over 0.3. Alloys and other metal-rich compounds of Cr are left out in r²SCAN+U, and one of them might lower the mixture.", "Occupations of the d shells' natural orbitals, out of 1 for each spin, with U = 1 eV on Cr: Cr, majority 0.98 × 3, 0.97, 0.15 and minority 0.11, 0.07, 0.04, 0.03 × 2.", "The electrons with a U may settle in several states, and this is the lowest that a search found in this cell. The orbitals with a U have less symmetry than the starting structure, and the atoms were free to follow."]}, "run_times": {"relaxation_and_ground_state": ["The learned potential PET-OMat, first guess at the structure, which DFT may not use (8 atoms): 7 s on 4 vCPUs (AMD EPYC).", "r²SCAN+U single point (8 atoms, 4×4×4 k-mesh, spin-polarised): 8 s on 4 vCPUs (AMD EPYC).", "r²SCAN+U search for the lowest filling of the orbitals, 3 runs (spin-polarised, light settings): from 9 s (16 atoms, 8 k-points) to 36 s (8 atoms, 16 k-points) on 4 vCPUs (AMD EPYC), summing to 63 s.", "r²SCAN+U single point, 16 runs (spin-polarised): from 4 s (8 atoms, 75 k-points, light settings) to 14 s (16 atoms, 32 k-points, light settings) on 4 vCPUs (AMD EPYC), summing to 2.1 min.", "r²SCAN+U single point (16 atoms, 216 k-points, spin-polarised): 12 s on 16 vCPUs (AMD EPYC).", "r²SCAN+U relaxation, 2 runs (8 atoms, spin-polarised): 12 s (75 k-points, 7 steps) and 16 s (4×4×4 k-mesh, 5 steps) on 4 vCPUs (AMD EPYC).", "r²SCAN+U single point with band energies, 2 runs (16 atoms, 216 k-points, spin-polarised): 13 s (bands at 25 k-points) and 21 s (bands at 59 k-points) on 16 vCPUs (AMD EPYC).", "r²SCAN+U single point with band energies (16 atoms, 32 k-points, bands at 13 k-points, spin-polarised): 16 s on 4 vCPUs (AMD EPYC).", "r²SCAN+U+SOC single point with band energies (16 atoms, 32 k-points, bands at 13 k-points): 22 s on 16 vCPUs (AMD EPYC).", "Together these used 35 vCPU-minutes."]}}